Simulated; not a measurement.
{"formula": "Zr6VSb2", "space_group": "P-62m", "property": "magnetic moments under pressure", "method": {"name": "r²SCAN, from cells of slightly less and more volume with the shape and atoms relaxed, at 0 K", "program": "dft", "known_error": "In our tests of r²SCAN on three strongly magnetic metals, the net moment's fall with pressure was within 12% of the measured one in two of them, but three times too small in YFe₂, and in 29 crystals whose d ln m/d ln V was 1 or more, another meta-GGA found no magnetic order in half, and typically differed by a factor of two in the rest."}, "notes": ["The values leave out spin–orbit coupling.", "The remaining notes are on the crystal's structure and ground state.", "r²SCAN can give a metal moments that are too large, or that the real one lacks, and can choose the wrong order."], "caution": "The crystal's structure or ground state is in some doubt; see the notes after the results.", "structure": {"cell": {"a": 7.779, "c": 3.777}, "sites": [["Zr", "3f", 0.4016, 0, 0], ["Zr", "3g", 0.7561, 0, 0.5], ["V", "1a", 0, 0, 0], ["Sb", "2d", "1/3", "2/3", 0.5]], "relaxed_in": "r²SCAN", "starting_structure": "a calculated one from the Alexandria database"}, "values": {"log_moment_slope_with_log_volume": 7.11, "hydrostatic_bulk_modulus_GPa": 101}, "ground_state": {"method": "r²SCAN", "program": "dft", "energy_above_hull_meV_per_atom": 18, "magnetic_order": "antiferromagnetic"}, "notes_on_the_results": {"notes": ["With 2% less and more volume (steps of 0.02 in ln V), and the shape and atoms relaxed, in the same magnetic order, the pressure changes by +2.07 and −1.96 GPa, which is a bulk modulus of 101 GPa. Each 1% of volume changes a by 0.27% and c by 0.47%.", "The integral of the spin density's size, which is 0.31 μB per atom, changes by −16.40% when squeezed and by +12.04% when stretched, so d ln m/d ln V is 7.11.", "The remaining notes are on the crystal's structure and ground state.", "In its magnetic order, a distortion strains the crystal by up to 0.5% and shifts atoms by up to 0.05 Å, which is averaged out in the structure that is given."]}, "run_times": {"this_property": ["r²SCAN relaxation in a fixed cell, 8 runs (18 atoms, 245 k-points, spin-polarised): from 1.9 min to 4.8 min (both of those: 4 steps) on 16 vCPUs, summing to 25 min."]}}